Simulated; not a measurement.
{"formula": "Cu6Au2Al", "space_group": "C2/m", "property": "Bader charges", "method": {"name": "r²SCAN, with Bader's analysis of the density", "program": "our DFT code", "known_error": "In our tests on over 100 crystals, our DFT code's and VASP's mean charges of an element differed by 0.01 e in the median, and by about 0.3 e at most, in perchlorates, where our DFT code's match a calculation with all the electrons."}, "notes": ["Sites are numbered by element in the order of the structure's list, and are given only where an element's atoms differ by 0.05 e or more.", "A Bader charge is not an oxidation state: in a salt it's usually smaller, and in an alloy it also counts how the atoms share the space.", "Our own script averages the atoms' charges, and gives any maximum of the density on a bond between two like atoms of a non-metal or metalloid to those atoms.", "Electrons between the atoms, as in an electride, count as an atom's unless the density has a maximum there.", "The values leave out spin–orbit coupling."], "values": {"mean_charges_e": {"Cu": 0.01, "Au": -0.93, "Al": 1.8}, "charges_of_unlike_sites_e": {"Cu1": -0.1, "Cu2": 0.06}, "mean_basin_volumes_Å3": {"Cu": 12.2, "Au": 20.9, "Al": 6.7}}, "structure": {"cell": {"a": 5.879, "b": 12.037, "c": 3.589, "beta": 106.87}, "sites": [["Cu", "4i", 0.3428, 0, 0.1723], ["Cu", "8j", 0.1573, 0.3489, 0.3341], ["Au", "4g", 0, 0.1618, 0], ["Al", "2c", 0, 0, 0.5]], "relaxed_in": "r²SCAN", "starting_structure": "a calculated one from the Alexandria database"}, "ground_state": {"method": "r²SCAN", "program": "our DFT code", "energy_above_hull_meV_per_atom": 75, "magnetic_order": "none"}, "run_times": {"this_property": ["Our DFT code, r²SCAN single point with Bader charges (9 atoms, 672 k-points): 13 s on 16 vCPUs (AMD EPYC)."]}}